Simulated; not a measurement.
{"formula": "NaTeBr4", "space_group": "Cccm", "property": "Bader charges", "method": {"name": "r²SCAN+rVV10, with Bader's analysis of the density", "program": "our DFT code", "known_error": "In our tests on over 100 crystals, our DFT code's and VASP's mean charges of an element differed by 0.01 e in the median, and by about 0.3 e at most, in perchlorates, where our DFT code's match a calculation with all the electrons."}, "notes": ["Sites are numbered by element in the order of the structure's list, and are given only where an element's atoms differ by 0.05 e or more.", "A Bader charge is not an oxidation state: in a salt it's usually smaller, and in an alloy it also counts how the atoms share the space.", "Our own script averages the atoms' charges, and gives any maximum of the density on a bond between two like atoms of a non-metal or metalloid to those atoms.", "Electrons between the atoms, as in an electride, count as an atom's unless the density has a maximum there.", "The values leave out spin–orbit coupling."], "caution": "The crystal's structure or ground state is in some doubt; see the notes after the results.", "values": {"mean_charges_e": {"Na": 0.87, "Te": 1.02, "Br": -0.47}, "charges_of_unlike_sites_e": {"Br1": -0.42, "Br2": -0.53}, "mean_basin_volumes_Å3": {"Na": 9.1, "Te": 23.4, "Br": 38.5}}, "structure": {"cell": {"a": 7.995, "b": 11.521, "c": 8.18}, "sites": [["Na", "4a", 0, 0, 0.25], ["Te", "4e", 0.25, 0.25, 0], ["Br", "8h", 0, 0.2528, 0.25], ["Br", "8l", 0.2435, 0.4849, 0]], "relaxed_in": "r²SCAN+rVV10", "starting_structure": "a calculated one from the Alexandria database"}, "ground_state": {"method": "r²SCAN+rVV10", "program": "our DFT code", "energy_above_hull_meV_per_atom": 47, "magnetic_order": "none"}, "notes_on_the_results": {"notes": ["The remaining notes are on the crystal's structure and ground state.", "In our runs, under 1% of the halogen-rich crystals that began from a measured structure were metals without moments. So the real crystal may distort, split its valences or take moments, and have a gap, though HSE06 seldom opened one in such a metal's own structure."]}, "run_times": {"this_property": ["Our DFT code, r²SCAN+rVV10 single point with Bader charges (12 atoms, 216 k-points): 19 s on 16 vCPUs (Intel Xeon)."]}}